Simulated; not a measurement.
{"subject": "Diffusion of Ar along the Σ11 (113)[1-10] symmetric tilt boundary of Ir (fcc)", "series": ["Solutes and the host's own atoms diffusing along the Σ11 (113)[1-10] symmetric tilt boundary of Ir (fcc), in which the moving element changes", "Diffusion of Ar along grain boundaries of Ir (fcc), in which the boundary changes", "Diffusion of Ar along the Σ11 (113)[1-10] symmetric tilt boundary of metals, in which the host changes"], "method": "Plane-wave PAW r²SCAN, at a cutoff of 570 eV, with no spin–orbit coupling, zero-point energy, tunnelling or entropy. The periodic cell has 154 sites and one defect, 9.0 Å from its images. Its size is fixed, as are the atoms at its second boundary, 12.9 Å away. The perfect crystal's cell has 108 sites, and meshes that are about as dense. A learned potential proposed the defect's forms and the hops between them, some of several atoms at once, within about 4.5 Å of the boundary. An optimiser of ours then relaxed on r²SCAN's forces the forms that might be lowest, and the forms and saddles of the lowest routes, aiming at 0.03 eV/Å, on 4 k-points and with a Gaussian smearing of 0.25 eV. Those runs had no spin. It passed by those of the host's hops that the potential, corrected by the case's DFT results, put about 0.3 eV or more under their route's top. Hops in which atoms pass from site to site in a ring round the cell were left out. Each relaxed hop was traced from end to end, in steps that move no atom by more than about 1 Å, so a short one may have no points but its ends and its top. No frequencies were calculated. Each energy is a single point on 28 k-points, with a search for lower electronic states, extrapolated from a smearing of 0.15 eV. There the program solves a few k-points and interpolates to the rest, and the search's trials take a coarser mesh. The other methods are such single points on r²SCAN's deciding structures, on 28 k-points, scaled to their own volume of Ir: PBEsol (330 eV, lengths × 0.9959) and RPBE (330 eV, lengths × 1.011). Lengths, charges and moments are r²SCAN's. A route is a chain of hops that carries Ar on without end, at least partly along the named direction, and its migration barrier is its highest point over that defect's lowest form. A guest and its vacancy or extra atom travel together, within about half the cell's width, so routes on which they part are left out. Each activation energy counts from the lowest state in its own cell, so where the boundary binds the mover it can have a higher one than the crystal and still carry more. An activation energy adds the cost of forming that defect from the lowest state of Ar in the same cell, with the host's atoms taken from or given to the perfect crystal.", "known_errors": "In random cases without a gap, a second search, twice as hard and on another potential, changed the easiest direction's value by 0.03 eV on average (2% of the mean value), and by over 0.1 eV in 4 of 32, and the other direction's by 0.02 eV on average (1% of the mean value), and by over 0.1 eV in 3 of 32. In tests, mostly of metals' grain boundaries, a new search in a cell of about twice the area changed the easiest direction's value by 0.15 eV on average (8% of the mean value), and by over 0.1 eV in 7 of 12, and the other direction's by 0.13 eV on average (6% of the mean value), and by over 0.1 eV in 3 of 11. One ordered boundary or interface at 0 K isn't a real one, which is more disordered and has many routes.", "lab_check": "This sort missed its lab check, of activation energies in metals. Differences between guests in one metal were off by 0.41 eV, or 148% of their measured size. Differences between metals' self-diffusion were off by 0.50 eV, or 54% of their measured size. Most guests' measurements are of the triple product, which includes segregation, and were compared with the route's top over the guest in the perfect crystal. The median of three of our higher-energy boundaries stood for a polycrystal. Each was taken in its easiest direction, though a real polycrystal needs the harder ones too.", "clean_boundary": {"method": "r²SCAN", "crystal": "fcc", "sigma": 11, "disorientation_deg": 50.48, "energy_J_m2": 0.605, "excess_volume_A": 0.13, "work_of_separation_J_m2": 5.66, "roomiest_hole_radius_A": 2.08, "roomiest_hole_radius_in_the_bulk_A": 1.92, "repeat_in_coincidence_cells": 1, "found_by": "A search of 2,755 trials on interatomic potentials, ranked by the learned PET-MAD, varied the grains' slide, the boundary's number of atoms and its repeat, at the crystal's composition. r²SCAN relaxed the lowest candidates, and this is the lowest of those that ended soundly, or the simplest that ties with it."}, "in_the_perfect_crystal": [{"defect": "Ar on a site", "searched": {"PET-MAD": {"starts": 5, "forms": 1}, "r²SCAN": {"forms": 1}}, "forms": [{"form": "A", "Ar": {"neighbours_A": {"Ir": [2.8, 2.8, 2.8, 2.8, 2.8, 2.8, 2.8, 2.8, 2.8, 2.8, 2.8, 2.8]}, "next_atom_beyond_those_A": 3.81, "Voronoi_volume_A3": 15.5, "from_the_nearest_Ir_site_A": 0.0, "Bader_charge_e": -0.08}, "over_the_lowest_form_eV": {"r²SCAN": 0.0}}], "lowest_form_over_the_lowest_state_of_Ar_here_eV": {"r²SCAN": 0.14, "PBEsol": 0.0, "RPBE": 0.05}}, {"defect": "Ar in place of Ir, with one Ir vacancy", "searched": {"PET-MAD": {"starts": 20, "forms": 5, "paths": 8}, "r²SCAN": {"forms": 2, "paths": 1}}, "forms": [{"form": "A", "Ar": {"neighbours_A": {"Ir": [2.49, 2.49, 2.49, 2.49]}, "next_atom_beyond_those_A": 3.08, "Voronoi_volume_A3": 18.5, "from_the_nearest_Ir_site_A": 1.36, "Bader_charge_e": -0.04}, "emptiest_Ir_site_before_it_was_emptied": {"neighbours_A": {"Ir": [2.72, 2.72, 2.72, 2.72, 2.72, 2.72, 2.72, 2.72, 2.72, 2.72, 2.72, 2.72]}, "next_atom_beyond_those_A": 3.84, "Voronoi_volume_A3": 14.2}, "nearest_atom_to_that_site_now_A": 1.36, "Ar_to_that_A": 1.36, "over_the_lowest_form_eV": {"r²SCAN": 0.0}}, {"form": "B", "Ar": {"neighbours_A": {"Ir": [2.77, 2.77, 2.78, 2.78, 2.78, 2.8, 2.8, 2.82, 2.82, 2.83, 2.85, 2.85]}, "next_atom_beyond_those_A": 3.75, "Voronoi_volume_A3": 15.6, "from_the_nearest_Ir_site_A": 0.08, "Bader_charge_e": -0.07}, "emptiest_Ir_site_before_it_was_emptied": {"neighbours_A": {"Ir": [2.72, 2.72, 2.72, 2.72, 2.72, 2.72, 2.72, 2.72, 2.72, 2.72, 2.72, 2.72]}, "next_atom_beyond_those_A": 3.84, "Voronoi_volume_A3": 14.2}, "nearest_atom_to_that_site_now_A": 2.59, "Ar_to_that_A": 4.63, "over_the_lowest_form_eV": {"r²SCAN": 1.69}}], "lowest_form_over_the_lowest_state_of_Ar_here_eV": {"r²SCAN": 0.0, "PBEsol": 0.19, "RPBE": 0.0}, "main_hops": [{"hop": 1, "between_forms": ["A", "B"], "atoms_that_move_A": [["Ir", 2.56], ["Ar", 1.29]], "Ar_at_the_top": {"neighbours_A": {"Ir": [2.5, 2.51, 2.67, 2.72, 2.86, 2.89, 2.95, 3.01, 3.02]}, "next_atom_beyond_those_A": 3.14, "Voronoi_volume_A3": 16.6, "Bader_charge_e": -0.06}, "top_over_its_two_ends_eV": {"r²SCAN": [3.17, 1.48]}, "top_over_the_lowest_form_eV": {"r²SCAN": 3.17}}], "lowest_route_in_any_direction": {"hops_in_a_repeat": 4, "repeat_A": 2.72, "highest_hop": 1, "migration_barrier_eV": {"r²SCAN": 3.17, "PBEsol": 3.27, "RPBE": 2.95}}}, {"defect": "Ar as an interstitial, or on a site beside an interstitial Ir atom", "not_calculated": "The learned potential put this defect's forms, and any routes that it found, over 1 eV above another's."}], "at_the_boundary": [{"defect": "Ar on a site", "searched": {"PET-MAD": {"starts": 20, "forms": 4}, "r²SCAN": {"forms": 2}}, "forms": [{"form": "A", "Ar": {"height_A": 1.02, "neighbours_A": {"Ir": [2.42, 2.7, 2.79, 2.79, 2.81, 2.82, 2.89, 2.89, 2.96, 2.97, 2.97]}, "next_atom_beyond_those_A": 3.55, "Voronoi_volume_A3": 16.3, "from_the_nearest_Ir_site_A": 0.32, "Bader_charge_e": -0.07}, "over_the_lowest_form_eV": {"r²SCAN": 0.0}}, {"form": "B", "Ar": {"height_A": 0.0, "neighbours_A": {"Ir": [2.65, 2.66, 2.82, 2.82, 2.82, 2.83, 2.83, 2.84, 3.03, 3.03, 3.03, 3.03]}, "next_atom_beyond_those_A": 3.67, "Voronoi_volume_A3": 16.6, "from_the_nearest_Ir_site_A": 0.31, "Bader_charge_e": -0.07}, "over_the_lowest_form_eV": {"r²SCAN": 0.06}}], "lowest_form_over_the_lowest_state_of_Ar_here_eV": {"r²SCAN": 0.98, "PBEsol": 0.68, "RPBE": 0.92}}, {"defect": "Ar in place of Ir, with one Ir vacancy", "searched": {"PET-MAD": {"starts": 103, "forms": 68, "paths": 311}, "r²SCAN": {"forms": 13, "paths": 11, "further_tops_looked_at": 5}}, "forms": [{"form": "A", "Ar": {"height_A": 0.0, "neighbours_A": {"Ir": [2.41, 2.75, 2.76]}, "next_atom_beyond_those_A": 3.04, "Voronoi_volume_A3": 19.8, "from_the_nearest_Ir_site_A": 1.31, "Bader_charge_e": -0.03}, "emptiest_Ir_site_before_it_was_emptied": {"height_A": 1.29, "neighbours_A": {"Ir": [2.58, 2.67, 2.67, 2.67, 2.67, 2.68, 2.72, 2.72, 2.76, 2.76, 2.8]}, "next_atom_beyond_those_A": 3.75, "Voronoi_volume_A3": 14.6}, "nearest_atom_to_that_site_now_A": 1.31, "Ar_to_that_A": 1.31, "over_the_lowest_form_eV": {"r²SCAN": 0.0}}, {"form": "B", "Ar": {"height_A": 1.23, "neighbours_A": {"Ir": [2.43, 2.5, 2.6, 2.87, 2.87, 3.09, 3.09, 3.1, 3.1]}, "next_atom_beyond_those_A": 3.53, "Voronoi_volume_A3": 18.8, "from_the_nearest_Ir_site_A": 1.36, "Bader_charge_e": -0.04}, "emptiest_Ir_site_before_it_was_emptied": {"height_A": 1.29, "neighbours_A": {"Ir": [2.58, 2.67, 2.67, 2.67, 2.67, 2.68, 2.72, 2.72, 2.76, 2.76, 2.8]}, "next_atom_beyond_those_A": 3.75, "Voronoi_volume_A3": 14.6}, "nearest_atom_to_that_site_now_A": 1.36, "Ar_to_that_A": 1.36, "over_the_lowest_form_eV": {"r²SCAN": 1.05}}, {"form": "C", "Ar": {"height_A": 0.0, "neighbours_A": {"Ir": [2.54, 2.54, 2.61, 2.62]}, "next_atom_beyond_those_A": 3.06, "Voronoi_volume_A3": 19.7, "from_the_nearest_Ir_site_A": 1.35, "Bader_charge_e": -0.04}, "emptiest_Ir_site_before_it_was_emptied": {"height_A": 0.0, "neighbours_A": {"Ir": [2.72, 2.72, 2.74, 2.74, 2.74, 2.74, 2.76, 2.76, 2.76, 2.76, 2.8, 2.8]}, "next_atom_beyond_those_A": 3.9, "Voronoi_volume_A3": 15.0}, "nearest_atom_to_that_site_now_A": 1.37, "Ar_to_that_A": 1.37, "over_the_lowest_form_eV": {"r²SCAN": 1.52}}, {"form": "D", "Ar": {"height_A": 1.01, "neighbours_A": {"Ir": [2.4, 2.7, 2.78, 2.78, 2.82, 2.85, 2.86, 2.89, 2.95, 2.96, 2.99]}, "next_atom_beyond_those_A": 3.58, "Voronoi_volume_A3": 16.2, "from_the_nearest_Ir_site_A": 0.33, "Bader_charge_e": -0.07}, "emptiest_Ir_site_before_it_was_emptied": {"height_A": 1.29, "neighbours_A": {"Ir": [2.58, 2.67, 2.67, 2.67, 2.67, 2.68, 2.72, 2.72, 2.76, 2.76, 2.8]}, "next_atom_beyond_those_A": 3.75, "Voronoi_volume_A3": 14.6}, "nearest_atom_to_that_site_now_A": 2.52, "Ar_to_that_A": 3.53, "over_the_lowest_form_eV": {"r²SCAN": 2.64}}, {"form": "E", "Ar": {"height_A": 0.03, "neighbours_A": {"Ir": [2.62, 2.66, 2.79, 2.8, 2.83, 2.83, 2.84, 2.84, 3.02, 3.03, 3.04, 3.04]}, "next_atom_beyond_those_A": 3.64, "Voronoi_volume_A3": 16.6, "from_the_nearest_Ir_site_A": 0.32, "Bader_charge_e": -0.07}, "emptiest_Ir_site_before_it_was_emptied": {"height_A": 1.29, "neighbours_A": {"Ir": [2.58, 2.67, 2.67, 2.67, 2.67, 2.68, 2.72, 2.72, 2.76, 2.76, 2.8]}, "next_atom_beyond_those_A": 3.75, "Voronoi_volume_A3": 14.6}, "nearest_atom_to_that_site_now_A": 2.5, "Ar_to_that_A": 3.7, "over_the_lowest_form_eV": {"r²SCAN": 2.67}}], "lowest_form_over_the_lowest_state_of_Ar_here_eV": {"r²SCAN": 0.0, "PBEsol": 0.0, "RPBE": 0.0}, "main_hops": [{"hop": 1, "between_forms": ["A", "D"], "atoms_that_move_A": [["Ir", 2.72], ["Ar", 1.01]], "Ar_at_the_top": {"height_A": 0.86, "neighbours_A": {"Ir": [2.36, 2.6, 2.68, 2.75, 2.81, 2.97, 2.99, 2.99, 3.0, 3.01]}, "next_atom_beyond_those_A": 3.17, "Voronoi_volume_A3": 16.4, "Bader_charge_e": -0.06}, "top_over_its_two_ends_eV": {"r²SCAN": [3.38, 0.74]}, "top_over_the_lowest_form_eV": {"r²SCAN": 3.38}}, {"hop": 2, "between_forms": ["B", "D"], "atoms_that_move_A": [["Ir", 2.52], ["Ar", 1.34]], "Ar_at_the_top": {"height_A": 1.17, "neighbours_A": {"Ir": [2.54, 2.58, 2.72, 2.76, 2.79, 2.81, 2.92, 2.94, 3.06, 3.08, 3.16]}, "next_atom_beyond_those_A": 3.52, "Voronoi_volume_A3": 16.6, "Bader_charge_e": -0.07}, "top_over_its_two_ends_eV": {"r²SCAN": [2.38, 0.79]}, "top_over_the_lowest_form_eV": {"r²SCAN": 3.43}}, {"hop": 3, "between_forms": ["E", "C"], "atoms_that_move_A": [["Ir", 2.85], ["Ar", 1.4]], "Ar_at_the_top": {"height_A": 0.09, "neighbours_A": {"Ir": [2.62, 2.66, 2.77, 2.8, 2.83, 2.84, 2.85, 3.01, 3.08, 3.09, 3.17, 3.24]}, "next_atom_beyond_those_A": 3.55, "Voronoi_volume_A3": 17.4, "Bader_charge_e": -0.06}, "top_over_its_two_ends_eV": {"r²SCAN": [1.63, 2.78]}, "top_over_the_lowest_form_eV": {"r²SCAN": 4.3}}], "lowest_route_along_[1-10]": {"hops_in_a_repeat": 4, "repeat_A": {"[1-10]": 2.72, "[33-2]": 0.0}, "highest_hop": 2, "migration_barrier_eV": {"r²SCAN": 3.43, "PBEsol": 3.37, "RPBE": 3.19}}, "lowest_route_along_[33-2]": {"hops_in_a_repeat": 11, "repeat_A": {"[1-10]": 4.08, "[33-2]": 4.51}, "highest_hop": 3, "migration_barrier_eV": {"r²SCAN": 4.3, "PBEsol": 4.34, "RPBE": 3.97}}}, {"defect": "Ar as an interstitial, or on a site beside an interstitial Ir atom", "not_calculated": "The learned potential put this defect's forms, and any routes that it found, over 1 eV above another's."}], "result": {"in the perfect crystal": {"carried_in_r²SCAN_by": "Ar in place of Ir, with one Ir vacancy", "activation_energy_eV": {"r²SCAN": 3.17, "PBEsol": 3.46, "RPBE": 2.95}}, "along [1-10]": {"carried_in_r²SCAN_by": "Ar in place of Ir, with one Ir vacancy", "activation_energy_eV": {"r²SCAN": 3.43, "PBEsol": 3.37, "RPBE": 3.19}}, "along [33-2]": {"carried_in_r²SCAN_by": "Ar in place of Ir, with one Ir vacancy", "activation_energy_eV": {"r²SCAN": 4.3, "PBEsol": 4.34, "RPBE": 3.97}}, "segregation_energy_eV_negative_if_bound": {"r²SCAN": -1.95, "PBEsol": -1.69, "RPBE": -1.85}, "easiest_top_over_the_lowest_state_in_the_perfect_crystal_eV": {"r²SCAN": 1.49, "PBEsol": 1.67, "RPBE": 1.34}, "easiest_direction_less_the_perfect_crystal_eV": {"r²SCAN": 0.27, "PBEsol": -0.1, "RPBE": 0.24}, "agreement": "The methods disagree on the sign. In PBEsol the activation energy is lower along the boundary. In r²SCAN and RPBE the activation energy is higher along the boundary. They span 0.37 eV, or 137% of the largest.", "with_the_segregation_energy_counted": {"about": "That difference plus the segregation energy is the change in the activation energy of the flux of Ar, while it's dilute and in equilibrium with the perfect crystal. A strongly bound one soon fills its sites, and then gains less.", "easiest_direction_less_the_perfect_crystal_eV": {"r²SCAN": -1.68, "PBEsol": -1.79, "RPBE": -1.61}, "agreement": "The methods agree on the sign. In r²SCAN, PBEsol and RPBE that flux has a lower activation energy along the boundary. They span 0.18 eV, or 10% of the largest."}, "log10_rates": {"about": "The common logarithm of (kT/h) exp(−E/kT), per second, with that activation energy as E. The prefactor is assumed, and entropies and correlation are left out, so it may be off by a few powers of ten.", "at_100_C": {"easiest direction": {"r²SCAN": -33.4, "PBEsol": -32.6, "RPBE": -30.2, "spread": 3.2}, "perfect crystal": {"r²SCAN": -29.9, "PBEsol": -33.8, "RPBE": -27.0, "spread": 6.8}}, "at_400_C": {"easiest direction": {"r²SCAN": -12.5, "PBEsol": -12.1, "RPBE": -10.7, "spread": 1.8}, "perfect crystal": {"r²SCAN": -10.6, "PBEsol": -12.8, "RPBE": -8.9, "spread": 3.9}}}}, "structures": {"of": "Ar in place of Ir, with one Ir vacancy, at the boundary, relaxed in r²SCAN", "cell_A": [[9.5158, -4.5086, 0.0], [0.0, 9.0173, 0.0], [0.0, 0.0, 25.7641]], "boundary_at_z_A": 12.88, "symbols": "Ir Ir Ir Ir Ir Ir Ir Ir Ir Ir Ir Ir Ir Ir Ir Ir Ir Ir Ir Ir Ir Ir Ir Ir Ir Ir Ir Ir Ir Ir Ir Ir Ir Ir Ir Ir Ir Ir Ir Ir Ir Ir Ir Ir Ir Ir Ir Ir Ir Ir Ir Ir Ir Ir Ir Ir Ir Ir Ir Ir Ir Ir Ir Ir Ir Ir Ir Ir Ir Ir Ir Ir Ir Ir Ir Ir Ir Ir Ir Ir Ir Ir Ir Ir Ir Ir Ir Ir Ir Ir Ir Ir Ir Ir Ir Ir Ir Ir Ir Ir Ir Ir Ir Ir Ir Ir Ir Ir Ir Ir Ir Ir Ir Ir Ir Ir Ir Ir Ir Ir Ir Ir Ir Ir Ir Ir Ir Ir Ir Ir Ir Ir Ir Ir Ir Ir Ir Ir Ir Ir Ir Ir Ir Ir Ir Ir Ir Ir Ir Ir Ir Ir Ar", "lowest_form_A": [[0.68, 2.23, 0.0], [2.04, 0.2, 1.29], [2.04, 0.2, 24.47], [2.04, 6.74, 0.0], [3.4, 4.71, 1.29], [3.4, 4.71, 24.47], [3.4, 2.23, 0.0], [4.76, 0.2, 1.29], [4.76, 0.2, 24.47], [4.76, 6.74, 0.0], [6.12, 4.71, 1.29], [6.12, 4.71, 24.47], [6.12, 2.23, 0.0], [7.48, 0.2, 1.29], [7.48, 0.2, 24.47], [7.48, 6.74, 0.0], [8.84, 4.71, 1.29], [8.84, 4.71, 24.47], [8.84, 2.23, 0.0], [10.2, 0.2, 1.29], [10.2, 0.2, 24.47], [2.04, 2.67, 2.35], [0.68, 0.62, 3.56], [3.39, 3.07, 4.7], [2.04, 1.03, 5.87], [2.04, 3.49, 7.04], [0.69, 1.44, 8.19], [3.38, 3.89, 9.37], [2.04, 1.86, 10.58], [3.45, 2.15, 12.88], [2.04, 1.86, 15.19], [3.38, 3.9, 16.39], [0.69, 1.45, 17.57], [2.04, 3.49, 18.72], [2.04, 1.03, 19.89], [3.4, 3.07, 21.06], [0.68, 0.62, 22.21], [2.04, 2.67, 23.42], [3.4, 7.18, 2.34], [2.04, 5.13, 3.56], [4.76, 7.58, 4.7], [3.4, 5.53, 5.87], [3.4, 7.99, 7.02], [2.04, 5.94, 8.23], [4.76, 8.4, 9.32], [3.4, 6.35, 10.53], [3.43, 8.81, 11.58], [4.74, 6.75, 12.88], [3.43, 8.81, 14.18], [3.4, 6.35, 15.23], [4.76, 8.4, 16.44], [2.04, 5.94, 17.53], [3.4, 7.99, 18.74], [3.4, 5.53, 19.89], [4.76, 7.58, 21.06], [2.04, 5.13, 22.2], [3.4, 7.18, 23.42], [4.76, 2.67, 2.35], [3.4, 0.62, 3.56], [6.11, 3.07, 4.71], [4.75, 1.02, 5.86], [4.76, 3.48, 7.03], [3.39, 1.44, 8.19], [6.12, 3.89, 9.32], [4.74, 1.86, 10.53], [4.79, 4.29, 11.6], [6.13, 2.26, 12.88], [4.79, 4.29, 14.17], [4.74, 1.86, 15.23], [6.12, 3.89, 16.44], [3.39, 1.44, 17.57], [4.76, 3.48, 18.74], [4.75, 1.02, 19.9], [6.11, 3.07, 21.05], [3.4, 0.62, 22.21], [4.76, 2.67, 23.42], [6.12, 7.18, 2.35], [4.76, 5.13, 3.56], [7.49, 7.58, 4.71], [6.12, 5.53, 5.87], [6.12, 7.99, 7.02], [4.76, 5.94, 8.2], [7.48, 8.4, 9.32], [6.12, 6.34, 10.54], [6.12, 8.82, 11.59], [7.47, 6.77, 12.88], [6.12, 8.82, 14.18], [6.12, 6.34, 15.22], [7.48, 8.4, 16.44], [4.76, 5.94, 17.57], [6.12, 7.99, 18.75], [6.12, 5.53, 19.89], [7.49, 7.58, 21.05], [4.76, 5.13, 22.2], [6.12, 7.18, 23.42], [7.48, 2.67, 2.35], [6.12, 0.62, 3.56], [8.84, 3.07, 4.7], [7.48, 1.02, 5.87], [7.48, 3.48, 7.01], [6.11, 1.43, 8.19], [8.84, 3.89, 9.32], [7.47, 1.84, 10.54], [7.48, 4.31, 11.59], [8.86, 2.24, 12.88], [7.48, 4.31, 14.18], [7.48, 1.83, 15.22], [8.84, 3.89, 16.45], [6.11, 1.43, 17.57], [7.48, 3.48, 18.75], [7.48, 1.02, 19.9], [8.84, 3.07, 21.06], [6.12, 0.62, 22.2], [7.48, 2.67, 23.42], [8.84, 7.18, 2.35], [7.48, 5.13, 3.56], [10.2, 7.58, 4.7], [8.84, 5.54, 5.86], [8.84, 8.0, 7.03], [7.48, 5.94, 8.19], [10.22, 8.4, 9.37], [8.86, 6.37, 10.53], [8.81, 8.8, 11.6], [10.15, 6.65, 12.88], [8.81, 8.8, 14.17], [8.86, 6.37, 15.23], [10.22, 8.4, 16.39], [7.48, 5.94, 17.57], [8.84, 7.99, 18.74], [8.84, 5.53, 19.9], [10.2, 7.58, 21.06], [7.48, 5.13, 22.2], [8.84, 7.18, 23.42], [10.2, 2.67, 2.34], [8.83, 0.62, 3.56], [11.56, 3.07, 4.7], [10.2, 1.02, 5.87], [10.2, 3.48, 7.02], [8.84, 1.43, 8.2], [11.56, 3.89, 9.34], [10.19, 1.84, 10.53], [10.17, 4.3, 11.58], [11.56, 2.42, 12.88], [10.17, 4.3, 14.18], [10.19, 1.84, 15.23], [11.56, 3.89, 16.43], [8.84, 1.43, 17.57], [10.2, 3.48, 18.74], [10.2, 1.02, 19.89], [11.56, 3.07, 21.07], [8.84, 0.62, 22.2], [10.2, 2.67, 23.42], [2.04, 4.51, 12.88]], "top_of_the_easiest_route_A": [[0.68, 2.23, 0.0], [2.04, 0.2, 1.29], [2.04, 0.2, 24.47], [2.04, 6.74, 0.0], [3.4, 4.71, 1.29], [3.4, 4.71, 24.47], [3.4, 2.23, 0.0], [4.76, 0.2, 1.29], [4.76, 0.2, 24.47], [4.76, 6.74, 0.0], [6.12, 4.71, 1.29], [6.12, 4.71, 24.47], [6.12, 2.23, 0.0], [7.48, 0.2, 1.29], [7.48, 0.2, 24.47], [7.48, 6.74, 0.0], [8.84, 4.71, 1.29], [8.84, 4.71, 24.47], [8.84, 2.23, 0.0], [10.2, 0.2, 1.29], [10.2, 0.2, 24.47], [2.04, 2.67, 2.34], [0.68, 0.62, 3.56], [3.4, 3.07, 4.68], [2.04, 1.03, 5.86], [2.03, 3.49, 7.01], [0.69, 1.44, 8.19], [3.42, 3.88, 9.23], [2.04, 1.82, 10.5], [3.5, 2.18, 12.99], [2.09, 4.27, 14.22], [2.06, 1.85, 15.23], [3.43, 3.88, 16.43], [0.69, 1.41, 17.58], [2.04, 3.48, 18.74], [2.04, 1.02, 19.9], [3.4, 3.07, 21.07], [0.68, 0.62, 22.21], [2.04, 2.67, 23.42], [3.4, 7.18, 2.34], [2.04, 5.13, 3.56], [4.76, 7.58, 4.69], [3.4, 5.54, 5.86], [3.4, 8.0, 7.01], [2.04, 5.95, 8.22], [4.76, 8.43, 9.33], [3.43, 6.48, 10.47], [3.41, 8.87, 11.61], [4.75, 6.85, 12.89], [3.42, 8.82, 14.2], [3.42, 6.33, 15.21], [4.77, 8.39, 16.45], [2.04, 5.94, 17.57], [3.4, 7.98, 18.75], [3.4, 5.53, 19.89], [4.76, 7.57, 21.07], [2.04, 5.12, 22.21], [3.4, 7.18, 23.42], [4.76, 2.67, 2.34], [3.4, 0.62, 3.55], [6.11, 3.08, 4.7], [4.76, 1.03, 5.86], [4.76, 3.49, 7.01], [3.41, 1.45, 8.18], [6.11, 3.9, 9.32], [4.74, 1.96, 10.6], [6.22, 2.11, 12.9], [5.08, 4.36, 12.62], [4.78, 1.85, 15.27], [6.1, 3.88, 16.43], [3.4, 1.43, 17.59], [4.76, 3.48, 18.74], [4.76, 1.02, 19.9], [6.12, 3.07, 21.08], [3.4, 0.62, 22.21], [4.76, 2.67, 23.42], [6.12, 7.18, 2.35], [4.76, 5.13, 3.56], [7.48, 7.58, 4.71], [6.12, 5.54, 5.87], [6.12, 8.0, 7.01], [4.77, 5.96, 8.21], [7.46, 8.4, 9.33], [6.1, 6.32, 10.57], [6.12, 8.83, 11.59], [7.48, 6.77, 12.89], [6.13, 8.81, 14.19], [6.11, 6.34, 15.24], [7.48, 8.39, 16.44], [4.76, 5.94, 17.55], [6.12, 7.98, 18.75], [6.12, 5.53, 19.9], [7.48, 7.57, 21.07], [4.76, 5.12, 22.2], [6.12, 7.18, 23.42], [7.48, 2.67, 2.34], [6.12, 0.62, 3.55], [8.82, 3.08, 4.71], [7.47, 1.03, 5.86], [7.48, 3.5, 7.02], [6.11, 1.44, 8.2], [8.83, 3.91, 9.32], [7.46, 1.85, 10.52], [7.47, 4.29, 11.58], [8.89, 2.24, 12.86], [7.37, 4.31, 14.15], [7.47, 1.85, 15.24], [8.81, 3.89, 16.43], [6.12, 1.44, 17.59], [7.48, 3.48, 18.74], [7.48, 1.02, 19.91], [8.83, 3.07, 21.06], [6.12, 0.61, 22.21], [7.48, 2.67, 23.42], [8.84, 7.18, 2.34], [7.48, 5.13, 3.55], [10.2, 7.58, 4.7], [8.84, 5.54, 5.87], [8.82, 8.0, 7.01], [7.48, 5.95, 8.2], [10.18, 8.4, 9.31], [8.86, 6.38, 10.55], [8.83, 8.82, 11.58], [10.19, 6.74, 12.9], [8.87, 8.8, 14.15], [8.84, 6.34, 15.24], [10.21, 8.39, 16.44], [7.48, 5.94, 17.57], [8.85, 7.99, 18.74], [8.84, 5.53, 19.9], [10.21, 7.58, 21.06], [7.48, 5.13, 22.2], [8.84, 7.18, 23.42], [10.19, 2.67, 2.34], [8.83, 0.63, 3.56], [11.55, 3.07, 4.69], [10.2, 1.03, 5.87], [10.19, 3.49, 7.0], [8.83, 1.44, 8.19], [11.55, 3.91, 9.32], [10.16, 1.89, 10.51], [10.19, 4.33, 11.6], [11.56, 2.41, 12.96], [10.16, 4.3, 14.19], [10.2, 1.84, 15.22], [11.56, 3.88, 16.44], [8.83, 1.42, 17.57], [10.2, 3.48, 18.74], [10.2, 1.02, 19.9], [11.56, 3.07, 21.07], [8.84, 0.62, 22.21], [10.2, 2.67, 23.42], [2.47, 4.44, 11.72]]}, "run_times": ["search for forms and paths on the learned potential PET-MAD, 15 runs (107 to 154 atoms): 2 to 790 s each on 8 vCPUs (AMD EPYC, Intel Xeon).", "search for forms and paths on the learned potential PET-MAD, 2 runs (153 to 155 atoms): 1,462 to 9,669 s each on 16 vCPUs (AMD EPYC).", "force constants on the learned potential PET-MAD, from which DFT's optimiser starts, 11 runs (153 to 154 atoms): 76 to 172 s each on 8 vCPUs (AMD EPYC, Intel Xeon).", "r²SCAN relaxations of forms, paths and saddles in the DFT code, 12 runs (153 to 154 atoms): 14 to 85 s each on one H100.", "r²SCAN single point, with a search for lower electronic states, in the DFT code, 14 runs (107 to 154 atoms): 42 to 84 s each on one H100.", "PBEsol stresses of the perfect crystal, for its lattice, in the DFT code (1 atoms): 5 s on 16 vCPUs (AMD EPYC).", "PBEsol single point, with a search for lower electronic states, in the DFT code, 6 runs (153 to 154 atoms): 25 to 36 s each on one H100.", "RPBE stresses of the perfect crystal, for its lattice, in the DFT code (1 atoms): 5 s on 16 vCPUs (AMD EPYC).", "RPBE single point, with a search for lower electronic states, in the DFT code, 6 runs (153 to 154 atoms): 26 to 29 s each on one H100.", "r²SCAN single point, with a search for lower electronic states, in the DFT code, 2 runs (108 to 154 atoms): 49 to 67 s each on one H200.", "PBEsol single point, with a search for lower electronic states, in the DFT code (154 atoms): 23 s on one H200.", "RPBE single point, with a search for lower electronic states, in the DFT code (154 atoms): 34 s on one H200.", "r²SCAN relaxations of forms, paths and saddles in the DFT code, 4 runs (107 to 108 atoms): 399 to 800 s each on 8 vCPUs (AMD EPYC 9755).", "PBEsol single point, with a search for lower electronic states, in the DFT code, 4 runs (107 to 108 atoms): 218 to 260 s each on 8 vCPUs (AMD EPYC, AMD EPYC 9755).", "RPBE single point, with a search for lower electronic states, in the DFT code, 4 runs (107 to 108 atoms): 229 to 279 s each on 8 vCPUs (AMD EPYC, AMD EPYC 9755)."]}